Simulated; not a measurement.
{"step": "RuCl* → Ru* + Cl*", "face": "RuAl(110)", "about": "Part of a network of reactions for the thermal atomic layer deposition of RuAl on itself. The slab was cut from the crystal at rev-vdW-DF2's lattice (a = 2.993 Å), and is 6.3 Å thick, with its lowest 50% of atoms held and Al and Ru outermost. In rev-vdW-DF2 its surface energy is 42% above that of the lowest face that was tried, (100), at chemical potentials midway between those of the film's equilibria with its two neighbouring solids. In rev-vdW-DF2's tests of this slab with Cl, CO and an adatom, a finer k-mesh than the energies' moved an energy of adsorption by up to 0.007 eV (0.4%), a wider cell (where the site was the same) by 0.01 eV (0.6%), and more held layers by 0.05 eV (2.7%), where the percentages are of those energies' mean size. The clean slab has no moment in rev-vdW-DF2, but r²SCAN+rVV10 has a magnetic state that is 1 meV an atom lower, which isn't used.", "method": "Plane-wave PAW DFT in our DFT code. rev-vdW-DF2 made the structures and vibrations, from starts that learned potentials proposed, and r²SCAN+rVV10, optB88-vdW and RPBE are single points on those structures. optB88-vdW is close kin to rev-vdW-DF2, so their agreement shows little, and RPBE has no dispersion, so it binds large fragments too weakly. A star marks what is adsorbed. Each fragment is alone in its cell on a clean face, where a film that grows is crowded and rough. Energies are electronic, with no zero-point energy unless they say so. The slab is Al32Ru32, with its lowest 32 atoms held, in a cell of 1.01 nm² by 22.5 Å, with a dipole correction. Its k-mesh is 2×2 shifted for structures and 3×3 for energies, which are extrapolated from a Gaussian smearing of 0.2 eV. Each energy had a search for lower electronic states. rev-vdW-DF2's also tested for a magnet, and the other methods have spin only where it found one. Wavenumbers are with the slab held still, so by the reduced mass the stretch of a bond to one of its atoms is too low, by up to about half where that atom is much the lighter. Reactants and products are each at their lowest found, and apart, from runs that aren't among those timed here. Atoms count as bonded within 1.22 times the sum of their covalent radii plus 0.1 Å, and hollows of different stacking aren't told apart.", "search": "The learned potential PET-MAD began 18 scans and 40 guesses with the bonds half made, and refined the lowest, which it also tried at 24 other places. Another learned potential climbed from 32 copies of the lowest tops. DFT tried 3 of the lowest paths, and a lower one may exist. Moves between sites and conformers are taken to be faster than the step. One calculator jumped between all these structures, which is the likely cause of any warning on its trajectory's energy.", "known_errors": ["Against 15 barriers of small molecules on Ru, Rh, Ir and NiAl, derived from measurements (three are those of functionals that match molecular beams, one of them RPBE), the mean absolute error was 0.41 eV (46% of the mean size) in rev-vdW-DF2, 0.50 (55%) in r²SCAN+rVV10, 0.35 (39%) in optB88-vdW and 0.16 (18%) in RPBE. On average rev-vdW-DF2 put the 7 from the gas 0.56 eV (77%) too low, the 5 splittings on the surface 0.29 eV (31%) too low and the 3 recombinations 0.28 eV (22%) too high. In rev-vdW-DF2, 29 differences between them of over 0.2 eV (0.87 on average) were 58% off, and 86% had the right sign. So rev-vdW-DF2 missed our pass mark (0.2 eV and 25%, with differences under 50% off and 85% right in sign). RPBE met it. Trends between faces are barely tested. No measured case had a halogen, a precursor or a large ligand, or was on Mo or a silicide.", "In all 26 whole reactions that were checked against tabulated enthalpies (of metal halides, carbonyls and RuO₄), all four methods put the way from the gaseous precursor to the film too far uphill, by a mean 1.6 to 1.9 eV a molecule (47% to 57% of the mean size). Their spread doesn't show this error, and how it's shared among the steps is unknown.", "A random 162 steps were searched again on PET-MAD alone, about three times as hard and from another seed. In rev-vdW-DF2 its top was over 0.1 eV lower (about 14% of a typical barrier) in 24, and that much higher in 11. Only 10 of the lower ones were converged saddles that lead to the products, and those were at most 0.5 eV lower.", "As a test of the program alone, VASP made r²SCAN+rVV10 single points on the same structures for 1099 steps of smaller fragments without spin. Its barriers differed from our DFT code's by a mean 0.004 eV (0.6% of their mean size), and by at most 0.03."], "outcome": "The top is a saddle that was converged on DFT's forces, with a negative curvature along its mode. DFT relaxations from its two sides gave the structures before and after it. Those could stop at 0.05 eV/Å, so either may be a shelf and no true minimum.", "top_above_the_reactants_eV": {"rev-vdW-DF2": 0.54, "r²SCAN+rVV10": 0.55, "optB88-vdW": 0.55, "RPBE": 0.76, "range": "0.22 eV, 37% of their mean size (0.01 eV without RPBE)"}, "reaction_energy_eV": {"rev-vdW-DF2": 0.26, "r²SCAN+rVV10": 0.22, "optB88-vdW": 0.29, "RPBE": 0.52, "range": "0.30 eV, 93% of their mean size (0.07 eV without RPBE)", "signs": "agree"}, "rates": {"about": "By transition-state theory, at kT/h over the highest in free energy of the top and the two sides, with no tunnelling, diffusion or count of equivalent paths. Where two fragments meet, a constant is per site, and is to be multiplied by both coverages. The adsorbate's atoms vibrate harmonically on a rigid slab, with imaginary modes and those under 50 cm⁻¹ raised to that, which understates the entropy of what is loosely bound.", "°C": [200, 300, 400], "forward": {"rev-vdW-DF2_zero_point_change_to_the_top_eV": -0.01, "rev-vdW-DF2_prefactor_over_the_top_at_300_°C_per_s": "1.8e+12", "log10_rate_constant_per_s": {"rev-vdW-DF2": [6.6, 7.6, 8.3], "r²SCAN+rVV10": [6.5, 7.6, 8.3], "optB88-vdW": [6.6, 7.6, 8.3], "RPBE": [4.3, 5.7, 6.7], "range": [2.3, 1.9, 1.6], "range_without_RPBE": [0.1, 0.0, 0.0]}}, "backward": {"rev-vdW-DF2_zero_point_change_to_the_top_eV": -0.01, "rev-vdW-DF2_prefactor_over_the_top_at_300_°C_per_s": "5.2e+12", "log10_rate_constant_per_s": {"rev-vdW-DF2": [9.8, 10.3, 10.7], "r²SCAN+rVV10": [9.4, 10.0, 10.4], "optB88-vdW": [10.1, 10.5, 10.9], "RPBE": [10.4, 10.8, 11.1], "range": [1.0, 0.8, 0.7], "range_without_RPBE": [0.7, 0.5, 0.5]}}}, "in_rev-vdW-DF2": {"apart": {"RuCl*": "Ru to 2 Al and 2 Ru", "Ru*": "Ru to 2 Al and 2 Ru", "Cl*": "Cl to 1 Al and 2 Ru"}, "along_the_path": {"before": {"eV_against_the_top_on_the_structures_mesh": -0.57, "parting_Ru1–Cl2_Å": 2.23, "bonded": "Ru to 2 Al and 2 Ru"}, "top": {"eV_against_the_top_on_the_structures_mesh": 0.0, "parting_Ru1–Cl2_Å": 2.88, "bonded": "Ru to 2 Al and 2 Ru; Cl to 2 Al and 1 Ru"}, "after": {"eV_against_the_top_on_the_structures_mesh": -0.29, "parting_Ru1–Cl2_Å": 4.68, "bonded": "Ru to 2 Al and 2 Ru; Cl to 1 Al and 2 Ru"}}, "at_the_top": {"bonds_to_the_slab_Å": {"Ru1–Ru(s)": [2.31, 2.38], "Ru1–Al(s)": [2.46, 2.87], "Cl2–Ru(s)": [2.58], "Cl2–Al(s)": [2.62, 2.78]}, "bader_charge_e": -1.12, "bader_charges_e": {"Ru1": -0.47, "Cl2": -0.64}, "work_function_eV": {"clean": 4.91, "with_it": 4.83}, "d_band_centre_of_the_bonded_atoms_when_clean_eV": -0.83, "largest_move_of_a_slab_atom_Å": 0.15, "wavenumbers_cm-1": "53i 73 95 130 177 215", "structure_Å": "Ru1 0.00 0.00 1.58; Cl2 1.10 -2.61 2.14; Al(s) 1.62 -0.95 -0.02; Al(s) -1.95 1.53 0.13; Ru(s) 0.68 1.62 -0.03; Ru(s) -1.20 -1.00 -0.11; Al(s) -0.23 -3.43 0.05; Ru(s) 2.38 -3.38 0.04"}}, "run_times": ["a search for a fragment's poses with the learned potential PET-MAD (66 atoms): 127 s on 16 vCPUs (AMD EPYC).", "a search for a step's saddles with the learned potential PET-MAD (66 atoms): 385 s on 16 vCPUs (AMD EPYC).", "rev-vdW-DF2 search for a saddle and its ends in our DFT code, with the learned potential PET-MAD choosing the steps, 2 runs (66 atoms): 418 to 943 s each on 16 vCPUs (Intel Xeon).", "rev-vdW-DF2 relaxation of a slab in our DFT code (64 atoms): 22 s on 16 vCPUs (AMD EPYC).", "rev-vdW-DF2 single point on a slab in our DFT code, with a search for lower electronic states, 3 runs (64 to 66 atoms): 40 to 566 s each on 16 vCPUs (AMD EPYC, Intel Xeon).", "r²SCAN+rVV10 single point on a slab in our DFT code, with a search for lower electronic states, 2 runs (64 to 66 atoms): 60 to 174 s each on 16 vCPUs (AMD EPYC, Intel Xeon).", "optB88-vdW single point on a slab in our DFT code, with a search for lower electronic states, 2 runs (64 to 66 atoms): 58 to 61 s each on 16 vCPUs (Intel Xeon).", "RPBE single point on a slab in our DFT code, with a search for lower electronic states, 2 runs (64 to 66 atoms): 22 to 60 s each on 16 vCPUs (Intel Xeon).", "searches for saddles and their ends with a learned potential, and not DFT (66 atoms): 5 s on one shared H100.", "rev-vdW-DF2 force constants of an adsorbate by finite differences in our DFT code (66 atoms): 314 s on 16 vCPUs (Intel Xeon)."]}